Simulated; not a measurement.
{"formula": "AgIn5Se4S4", "space_group": "P-42m", "property": "lattice thermal conductivity", "of": {"temperature_K": 300}, "method": {"name": "the phonons' Boltzmann equation with three-phonon, four-phonon and isotope scattering, and wave-like tunnelling between branches, on forces from r²SCAN+rVV10", "program": "The DFT code, phono3py 4.13 and FourPhonon 1.3, with our own scripts for the force constants", "known_error": "In our test of r²SCAN near 300 K on 44 crystals that are bonded in three dimensions, it lay typically 13% above single crystals' measured values and 50% above polycrystals', and one in ten was off by a factor of 2."}, "notes": ["Se and S are ordered here on sites with like surroundings, over which a real sample may mix them at random. The conductivity is the ordered model's. Scattering by disorder is left out, so the disordered alloy's may be several times lower, above all where it mixes unlike masses.", "The conductivity is a mean over directions, for the perfect lattice as it is at 0 K, whether or not that survives to this temperature.", "The force constants were fitted to the forces in 100 randomly displaced supercells, with Born charges found by perturbation theory with r²SCAN.", "The strongest bonds set the cubic forces' share, which says little of a loosely held atom.", "The carriers' medians are weighted by the heat that each mode carries, and that of the free path needn't be the product of the other two. These medians follow whichever modes still carry the heat, so more scattering can raise them.", "The carriers' speed along a direction is only its part that way, and the figures that name no direction are of the mean.", "Branches are counted from the lowest at each wavevector.", "The phonons' mesh has 605 wavevectors, and a listed mode's share of the heat is that of all its equivalent wavevectors together. The modes nearest Γ also stand for the longer waves that the mesh misses, so their shares, and those of the lowest frequencies, depend on the mesh. The four-phonon rates are sampled at random, so the lifetime and share of a mode that is scattered mostly that way can be far off.", "Tunnelling between branches is in the conductivity, and is left out of the shares of the heat and of the medians.", "An element's sites are numbered in the order in which the structure lists them.", "Wavevectors q are in the reciprocal axes of the conventional cell.", "The remaining notes are on the crystal's structure and ground state.", "r²SCAN+rVV10 puts Cu's and Ag's filled d levels too high, so such a compound's gap is typically 0.6 to 1.1 eV too narrow, and can close."], "structure": {"cell": {"a": 5.71, "c": 11.484}, "sites": [["Ag", "1a", 0, 0, 0], ["In", "1b", 0.5, 0.5, 0.5], ["In", "4m", 0, 0.5, 0.2566], ["Se", "4n", 0.2755, 0.2755, 0.1227], ["S", "4n", 0.2338, 0.2338, 0.6081]], "relaxed_in": "r²SCAN+rVV10", "starting_structure": "a calculated one, made by putting other elements into a structure from the Materials Project or the Crystallography Open Database and relaxing it with the learned potential PET-OMat"}, "values": {"conductivity_W_per_m_K": 1.8, "conductivity_by_axis_W_per_m_K": {"a": 2.2, "b": 2.2, "c": 0.93}, "isotopically_pure_conductivity_W_per_m_K": 1.8, "conductivity_in_100_nm_grains_W_per_m_K": 1.2, "conductivity_by_axis_within_one_100_nm_grain_W_per_m_K": {"a": 1.6, "b": 1.6, "c": 0.52}, "frequency_below_which_heat_is_carried_in_100_nm_grains_cm-1": {"50%": 39, "90%": 81}, "percent_of_heat_by_the_lowest_three_branches_in_100_nm_grains": 44, "lattice_thermal_diffusivity_mm2_per_s": 1.2, "isochoric_heat_capacity_MJ_per_m3_K": 1.45, "heat_carriers": {"median_free_path_nm": 21, "median_speed_km_per_s": 1.4, "median_lifetime_ps": 15, "percent_of_heat_capacity_that_carries_half_the_heat": 1.2}, "heat_carriers_along_the_best_direction": {"median_speed_km_per_s": 1.1, "median_lifetime_ps": 11, "percent_of_heat_capacity_that_carries_half_the_heat": 1.2}, "heat_carriers_along_the_worst_direction": {"median_speed_km_per_s": 1.4, "median_lifetime_ps": 44, "percent_of_heat_capacity_that_carries_half_the_heat": 0.13}, "frequency_below_which_heat_is_carried_cm-1": {"50%": 27, "90%": 71}, "percent_of_heat_by_frequency_cm-1": {"0 to 10": 8, "10 to 20": 29, "20 to 30": 16, "30 to 40": 11, "40 to 50": 7, "50 to 60": 9, "60 to 70": 9, "70 to 80": 4, "80 to 90": 2, "90 to 100": 1, "over 100": 4}, "percent_of_heat_by_branch": {"1": 23, "2": 20, "3": 16, "4": 4, "5": 4, "6": 2, "7 to 42": 31}, "modes_that_carry_the_most_heat": [{"branch": 3, "at": "q = (1/11, 0, 0)", "equivalent_wavevectors": 4, "frequency_cm-1": 17, "speed_km_per_s": 3.0, "lifetime_ps": 72, "percent_of_heat": 5.2}, {"branch": 1, "at": "q = (1/11, 0, 0)", "equivalent_wavevectors": 4, "frequency_cm-1": 10, "speed_km_per_s": 1.8, "lifetime_ps": 150, "percent_of_heat": 3.9}, {"branch": 3, "at": "q = (1/11, 0, 1/5)", "equivalent_wavevectors": 8, "frequency_cm-1": 24, "speed_km_per_s": 2.7, "lifetime_ps": 35, "percent_of_heat": 3.8}, {"branch": 2, "at": "q = (1/11, 0, 1/5)", "equivalent_wavevectors": 8, "frequency_cm-1": 18, "speed_km_per_s": 2.1, "lifetime_ps": 47, "percent_of_heat": 3.0}, {"branch": 2, "at": "q = (1/11, 0, 0)", "equivalent_wavevectors": 4, "frequency_cm-1": 12, "speed_km_per_s": 2.1, "lifetime_ps": 79, "percent_of_heat": 2.8}, {"branch": 1, "at": "q = (1/11, 0, 1/5)", "equivalent_wavevectors": 8, "frequency_cm-1": 10, "speed_km_per_s": 1.3, "lifetime_ps": 110, "percent_of_heat": 2.7}, {"branch": 3, "at": "q = (0, 0, 1/5)", "equivalent_wavevectors": 2, "frequency_cm-1": 16, "speed_km_per_s": 2.7, "lifetime_ps": 72, "percent_of_heat": 2.4}, {"branch": 2, "at": "q = (1/11, 1/11, 0)", "equivalent_wavevectors": 4, "frequency_cm-1": 17, "speed_km_per_s": 2.2, "lifetime_ps": 60, "percent_of_heat": 1.9}], "heat_capacity_weighted_anharmonic_linewidth_percent_of_frequency": 2.1, "cubic_forces_at_classical_thermal_displacements_percent_of_harmonic": 20, "four_phonon_percent_of_heat_carrying_phonons_scattering": 25, "tunnelling_percent_of_conductivity": 7}, "ground_state": {"method": "r²SCAN+rVV10", "program": "dft", "energy_above_hull_meV_per_atom": 37, "magnetic_order": "none"}, "notes_on_the_results": {"notes": ["The conductivity would be 41% higher without four-phonon scattering, and 1% lower in the relaxation-time approximation.", "Our own correction for the longest sound waves, which phono3py's mesh samples poorly, gives 12% of the conductivity.", "The grains' walls are taken to scatter every phonon. The conductivity in grains includes 0.12 W/(m K) of tunnelling, which was calculated again with the walls' scattering added to the modes' widths. The values by axis within one grain include tunnelling.", "Tunnelling isn't calculated again for the mean values without four-phonon scattering and with one isotope of each element, but is held at 0.12 W/(m K).", "By the fitted force constants, the lowest optical mode at Γ is 33 cm⁻¹, moving the atoms mostly perpendicular to c, with 46% of its kinetic energy on Ag, 35% on Se and 16% on In (13% on In2); and the lowest mode of the waves that double the cell, at Z, is 20 cm⁻¹, moving the atoms mostly perpendicular to c, with 62% of its kinetic energy on In (48% on In2 and 13% on In1), 20% on Se and 13% on S. Under 40 cm⁻¹ the fit can be off by tens of cm⁻¹, and can hide a weak instability. A mode can be low because its atoms are heavy, so these shares needn't show which atom is held most loosely.", "A separate calculation of its harmonic spectrum, by frozen waves, found no imaginary mode at its own wavevectors."]}, "run_times": {"this_property": ["Drawing of randomly displaced supercells: 1 s on 4 vCPUs (AMD EPYC).", "r²SCAN+rVV10 single point, 104 runs: from 11 s (42 atoms, 6 k-points) to 39 s (70 atoms, 2×2×2 k-mesh) on 16 vCPUs, summing to 37 min.", "r²SCAN DFPT permittivity and Born charges with their ground state (14 atoms, 64 k-points, 216-point k-mesh for the density and further k-points of its own for the field's response): 74 s on 16 vCPUs (AMD EPYC).", "phono3py and FourPhonon, phonon Boltzmann transport with three-phonon scattering and randomly sampled four-phonon processes, after a fit of force constants to given forces (14 atoms, 605 three-phonon q-points): 5.5 min on 16 vCPUs (AMD EPYC).", "Together these used 12 vCPU-hours."]}}